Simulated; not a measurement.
{"material": "I4/mcm Hf₂Ge(101) on Fm-3m VH₂(111)", "family": "joints between two conductors", "design": {"substrate": "VH2", "film": "Hf2Ge", "fit": 1}, "method": "One abrupt interface between two stoichiometric slabs in vacuum, at 0 K, with the film strained to the substrate. Indices are on the axes of each space group's standard setting. Each crystal was relaxed beforehand in r²SCAN+rVV10 in VASP. The learned potential PET-MAD ranked its faces and endings, and with D3 chose the arrangement, and but for magnetic metals and some other magnets set the film's thinning and inner displacements and each slab's far face, which DFT holds as they are. r²SCAN+rVV10 in our DFT code (PAW, 480 eV, dipole correction) relaxed up to 6 Å on each side of the interface, and the same atoms of each slab alone, for up to three pairs of endings. The values are those of the pair with the highest work of separation less the cost of its two cuts, which is the potential's less what the bare slabs gain in DFT.", "check_against_measurements": {"summary": "The works were compared with published values for 30 pairs. The 6 pairs of solid elements, whose values rest on estimated surface energies, were 0.27 J/m² off (root mean square), but the 24 of a metal on a carbide, nitride or boride, mostly measured as liquid drops and then raised by 28% (the median by which the solid metals' calculated surface energies exceed their liquids' measured surface tensions), were 1.3 J/m² too high on average, and their differences hardly beat predicting none (1.15 against 1.26 J/m²). The work functions of 41 faces, nearly all of elements, were 0.31 eV off, and 0.11 eV too low on average. Works between other compounds, and the distance, are unchecked. About a fifth of the library was added after this comparison: most of its magnets, ordered alloys and semimetals, every crystal of over 24 atoms, and those with Pr, Nd or a noble gas.", "properties": {"work of separation": {"bar": "missed, with an error in a change of 1.18 J/m², against a bar of 0.45 and 1.44 for predicting no change", "least_change_taken_as_resolved": "1.45 J/m²"}, "contact potential": {"bar": "missed, with an error in a change of 0.41 eV, against a bar of 0.30 and 0.82 for predicting no change", "least_change_taken_as_resolved": "0.45 eV"}}}, "warnings": ["VH₂ is taken to have no magnetic order, and so has no spin here, whether or not r²SCAN would give it a moment.", "Nothing tests how far the two crystals would react in time, or whether this interface could be grown. Other faces, endings or oxygen contents can give very different values."], "substrate": {"formula": "VH2", "space_group": "Fm-3m", "lattice_lengths_A": [4.182, 4.182, 4.182], "face": "(111)", "cells_in_the_ending": 1, "outer_planes_before_relaxing": "H, V at 0.6 Å, H at 1.2 Å, H at 2.4 Å", "on_the_relaxed_bare_face": "each element's outermost atom lies at a depth of 0.0 Å for H and 0.8 Å for V", "bare_work_function_eV": 4.55}, "film": {"formula": "Hf2Ge", "space_group": "I4/mcm", "lattice_lengths_A": [6.576, 6.576, 5.258], "face": "(101)", "cells_in_the_ending": 1, "outer_planes_before_relaxing": "Hf, Ge at 0.4 Å, Hf at 0.8 Å, Hf at 2.1 Å", "on_the_relaxed_bare_face": "each element's outermost atom lies at a depth of 0.0 Å for Ge and 0.0 Å for Hf", "note": "The lattice lengths are the unstrained crystal's, and the bare levels the strained film's.", "bare_work_function_eV": 3.52}, "fit": "2 cells of Hf₂Ge(101) on 7 of VH₂(111), with [11-1] along [1-21], in 53.0 Å² and 120 atoms; the film is strained by −0.1% and −4.2% in the plane and +1.3% along its normal", "values": {"work_of_separation_J_per_m2": 2.49, "shortest_distance_across_A": 2.0, "contact_potential_eV": -1.03}, "standard_errors": {}, "definitions": {"work_of_separation_J_per_m2": "The energy to part the interface into two relaxed slabs, with the film still strained.", "shortest_distance_across_A": "The shortest distance between an atom of the substrate and one of the film.", "contact_potential_eV": "The film's work function less the substrate's, on the bare faces that join."}, "search": ["the learned potential PET-MAD, with D3's dispersion, relaxed 32 placings, and has a work of separation of 2.69 J/m² for this one", "VH₂ ends, before relaxing and in one cell of its face, in H, V at 0.6 Å, H at 1.2 Å, H at 2.4 Å", "Hf₂Ge ends, before relaxing and in one cell of its face, in Hf, Ge at 0.4 Å, Hf at 0.8 Å, Hf at 2.1 Å"], "other_endings": [], "bonding": "shortest distance across 2.00 Å (Hf–H, the film's atom first); contacts within 1.17 times their covalent radii and 0.7 Å of both atoms' shortest: Hf–H 13.2 per nm² at 2.00–2.28 Å, Hf–V 3.8 per nm² at 2.68–2.70 Å, Ge–V 5.7 per nm² at 2.72–2.78 Å", "structure": {"cell_A": [[0.0, 5.122, 0.0], [-10.349, -2.561, 0.0], [0.0, 0.0, 34.56]], "symbols": "H V H H V H H V H H V H H V H H V H H V H H V H H V H H V H H V H H V H H V H H V H H V H H V H H V H H V H H V H H V H H V H H V H H V H H V H H V H H V H H V H H V H Hf Ge Hf Hf Ge Hf Hf Ge Hf Hf Ge Hf Hf Ge Hf Hf Ge Hf Hf Ge Hf Hf Ge Hf Hf Ge Hf Hf Ge Hf Hf Ge Hf Hf Ge Hf", "substrate_atoms": 84, "positions_from_the_learned_potential_A": [[-8.87, 1.7, 6.76], [-8.87, -0.01, 7.53], [-7.39, 0.84, 8.06], [-8.87, -0.0, 9.27], [-7.39, 0.85, 9.88], [-8.87, 1.7, 10.47], [-7.38, 0.84, 11.67], [-8.87, 1.69, 12.23], [-8.86, -0.0, 12.88], [-8.84, 1.64, 14.01], [-8.86, 0.0, 14.75], [-7.34, 0.84, 15.4], [-5.91, 1.7, 6.76], [-5.91, -0.01, 7.53], [-4.44, 0.84, 8.06], [-5.92, -0.0, 9.27], [-4.44, 0.85, 9.88], [-5.92, 1.7, 10.47], [-4.41, 0.84, 11.69], [-5.9, 1.69, 12.28], [-5.92, -0.02, 12.84], [-5.9, 1.64, 14.04], [-5.95, -0.11, 14.67], [-4.58, 0.92, 15.44], [-7.39, -0.86, 6.76], [-7.39, 2.55, 7.53], [-5.92, 3.41, 8.06], [-7.39, 2.56, 9.27], [-5.92, 3.41, 9.88], [-7.39, -0.86, 10.47], [-5.9, 3.41, 11.68], [-7.41, -0.86, 12.26], [-7.39, 2.54, 12.79], [-7.43, -0.9, 14.05], [-7.41, 2.5, 14.59], [-6.0, 3.27, 15.22], [-2.96, 1.7, 6.76], [-2.96, -0.01, 7.53], [-1.48, 0.84, 8.06], [-2.96, -0.0, 9.27], [-1.48, 0.85, 9.88], [-2.96, 1.7, 10.47], [-1.49, 0.86, 11.68], [-2.94, 1.7, 12.33], [-2.96, 0.01, 12.97], [-2.92, 1.72, 14.15], [-2.98, 0.02, 14.85], [-1.38, 0.87, 15.22], [-4.44, -0.86, 6.76], [-4.43, 2.55, 7.53], [-2.96, 3.41, 8.06], [-4.44, 2.56, 9.27], [-2.96, 3.41, 9.88], [-4.44, -0.86, 10.47], [-2.96, 3.4, 11.69], [-4.42, -0.85, 12.29], [-4.43, 2.55, 12.89], [-4.41, -0.86, 14.11], [-4.45, 2.56, 14.71], [-2.94, 3.35, 15.46], [-10.35, -0.86, 6.76], [-10.35, 2.55, 7.53], [-8.87, -1.72, 8.06], [-0.0, 5.12, 9.27], [-8.87, -1.71, 9.88], [-0.0, 1.7, 10.47], [-8.89, -1.71, 11.67], [-0.01, 1.75, 12.26], [-0.02, 0.02, 12.74], [-10.32, -0.75, 14.06], [-10.2, -2.49, 14.49], [-8.76, -1.75, 15.41], [-1.48, 4.26, 6.76], [-1.48, 2.55, 7.53], [-0.0, 3.41, 8.06], [-1.48, 2.56, 9.27], [-0.0, 3.41, 9.88], [-1.48, 4.27, 10.47], [-0.03, 3.44, 11.68], [-1.51, 4.28, 12.3], [-1.48, 2.58, 12.94], [-1.47, 4.32, 14.09], [-1.4, 2.64, 14.8], [-10.3, 1.07, 15.29], [-9.56, 2.49, 27.8], [-5.15, 3.8, 27.76], [-7.52, -0.06, 27.07], [-6.94, 2.43, 25.88], [-9.34, -1.31, 25.44], [-4.99, -0.04, 25.11], [-7.53, -0.04, 23.78], [-8.36, 2.52, 23.39], [-5.58, 2.62, 23.02], [-4.94, -0.09, 21.68], [-7.31, 1.29, 21.3], [-8.16, -1.28, 20.94], [-5.51, 2.6, 19.58], [-6.39, 0.01, 19.25], [-8.77, 1.41, 18.9], [-8.02, -1.33, 17.34], [-5.13, -1.18, 17.04], [-6.08, 1.37, 16.92], [-4.39, 1.21, 27.8], [-10.33, -0.04, 27.76], [-2.34, 3.78, 27.07], [-1.77, 1.15, 25.88], [-4.17, 2.53, 25.44], [-10.16, 1.24, 25.11], [-2.35, 3.8, 23.78], [-3.19, 1.24, 23.39], [-0.41, 1.34, 23.02], [-10.1, 1.18, 21.69], [-2.15, -0.01, 21.32], [-3.0, 2.56, 20.95], [-0.34, 1.27, 19.64], [-1.21, 3.8, 19.28], [-3.56, 0.13, 18.91], [-2.86, 2.54, 17.4], [-0.01, 2.54, 17.13], [-0.99, -0.0, 16.93]], "relaxed_positions_A": [[-8.87, 1.7, 6.76], [-8.87, -0.01, 7.53], [-7.39, 0.84, 8.06], [-8.87, -0.0, 9.27], [-7.39, 0.85, 9.88], [-8.87, 1.7, 10.47], [-7.39, 0.85, 11.68], [-8.88, 1.7, 12.25], [-8.87, 0.02, 12.92], [-8.9, 1.73, 14.05], [-8.86, 0.09, 14.84], [-7.3, 0.85, 15.43], [-5.91, 1.7, 6.76], [-5.91, -0.01, 7.53], [-4.44, 0.84, 8.06], [-5.92, -0.0, 9.27], [-4.44, 0.85, 9.88], [-5.92, 1.7, 10.47], [-4.42, 0.84, 11.69], [-5.9, 1.69, 12.28], [-5.91, -0.03, 12.86], [-5.92, 1.59, 14.03], [-5.97, -0.17, 14.66], [-4.57, 0.89, 15.42], [-7.39, -0.86, 6.76], [-7.39, 2.55, 7.53], [-5.92, 3.41, 8.06], [-7.39, 2.56, 9.27], [-5.92, 3.41, 9.88], [-7.39, -0.86, 10.47], [-5.91, 3.41, 11.68], [-7.42, -0.86, 12.28], [-7.39, 2.54, 12.8], [-7.48, -0.88, 14.09], [-7.41, 2.49, 14.59], [-6.03, 3.11, 15.42], [-2.96, 1.7, 6.76], [-2.96, -0.01, 7.53], [-1.48, 0.84, 8.06], [-2.96, -0.0, 9.27], [-1.48, 0.85, 9.88], [-2.96, 1.7, 10.47], [-1.49, 0.87, 11.68], [-2.95, 1.7, 12.32], [-2.98, 0.01, 12.99], [-2.93, 1.71, 14.15], [-2.99, -0.01, 14.88], [-1.45, 0.9, 15.28], [-4.44, -0.86, 6.76], [-4.43, 2.55, 7.53], [-2.96, 3.41, 8.06], [-4.44, 2.56, 9.27], [-2.96, 3.41, 9.88], [-4.44, -0.86, 10.47], [-2.97, 3.4, 11.69], [-4.43, -0.87, 12.3], [-4.43, 2.54, 12.89], [-4.42, -0.89, 14.13], [-4.46, 2.53, 14.68], [-2.97, 3.33, 15.52], [-10.35, -0.86, 6.76], [-10.35, 2.55, 7.53], [-8.87, -1.72, 8.06], [-0.0, 5.12, 9.27], [-8.87, -1.71, 9.88], [-0.0, 1.7, 10.47], [-8.9, -1.69, 11.67], [-0.02, 1.76, 12.26], [-0.03, 0.03, 12.75], [-10.32, -0.62, 14.08], [-10.25, -2.33, 14.49], [-8.74, -1.7, 15.44], [-1.48, 4.26, 6.76], [-1.48, 2.55, 7.53], [-0.0, 3.41, 8.06], [-1.48, 2.56, 9.27], [-0.0, 3.41, 9.88], [-1.48, 4.27, 10.47], [-0.04, 3.45, 11.68], [-1.52, 4.29, 12.3], [-1.5, 2.6, 12.94], [-1.49, 4.37, 14.08], [-1.45, 2.68, 14.79], [-10.35, 1.22, 15.33], [-9.45, 2.43, 27.81], [-5.03, 3.74, 27.77], [-7.4, -0.12, 27.09], [-6.82, 2.36, 25.89], [-9.22, -1.38, 25.45], [-4.87, -0.11, 25.12], [-7.41, -0.1, 23.79], [-8.25, 2.46, 23.4], [-5.46, 2.55, 23.03], [-4.82, -0.16, 21.68], [-7.21, 1.2, 21.3], [-8.04, -1.36, 20.92], [-5.4, 2.53, 19.61], [-6.25, -0.05, 19.24], [-8.65, 1.29, 18.86], [-7.92, -1.37, 17.38], [-5.03, -1.19, 17.07], [-5.97, 1.36, 16.89], [-4.27, 1.15, 27.81], [-10.21, -0.1, 27.77], [-2.22, 3.72, 27.09], [-1.65, 1.08, 25.89], [-4.05, 2.46, 25.45], [-10.04, 1.17, 25.12], [-2.23, 3.74, 23.79], [-3.07, 1.18, 23.4], [-0.29, 1.27, 23.03], [-9.98, 1.11, 21.68], [-2.03, -0.09, 21.33], [-2.87, 2.47, 20.95], [-0.24, 1.16, 19.62], [-1.07, 3.71, 19.28], [-3.43, 0.06, 18.92], [-2.78, 2.47, 17.44], [0.01, 2.36, 17.1], [-0.98, -0.15, 16.91]], "largest_force_eV_per_A": 0.099}, "run_times": ["structure search with the learned potential PET-MAD and D3 (120 atoms): 274 s on 16 vCPUs (AMD EPYC).", "r²SCAN+rVV10 relaxation of a slab in our DFT code, 3 runs (36 to 120 atoms): 53 to 573 s each on 16 vCPUs (AMD EPYC).", "r²SCAN+rVV10 single point of a slab in our DFT code, 3 runs (36 to 120 atoms): 63 to 202 s each on 16 vCPUs (AMD EPYC)."]}